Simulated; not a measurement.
{"step": "Al(EtCp)Cl2* → Al(EtCp)Cl* + Cl*", "abbreviations": {"EtCp": "ethylcyclopentadienyl, C7H9"}, "face": "Ni₂Al₃(10-11)", "about": "Part of a network of reactions for the thermal atomic layer deposition of Ni2Al3 on itself. The slab was cut from the crystal at rev-vdW-DF2's lattice (a = 4.023, c = 4.895 Å), and is 8.5 Å thick, with its lowest 56% of atoms held and Al outermost. In rev-vdW-DF2 it had the lowest surface energy of 27 endings of 9 low-index faces that aren't polar, each in its smallest cell, at chemical potentials midway between those of the film's equilibria with its two neighbouring solids. In rev-vdW-DF2's tests of this slab with Cl, CO and an adatom, a finer k-mesh than the energies' moved an energy of adsorption by up to 0.01 eV (0.9%), a wider cell (where the site was the same) by 0.01 eV (0.9%), and more held layers by 0.04 eV (2.9%), where the percentages are of those energies' mean size.", "method": "Plane-wave PAW DFT in our DFT code. rev-vdW-DF2 made the structures and vibrations, from starts that learned potentials proposed, and r²SCAN+rVV10, optB88-vdW and RPBE are single points on those structures. optB88-vdW is close kin to rev-vdW-DF2, so their agreement shows little, and RPBE has no dispersion, so it binds large fragments too weakly. A star marks what is adsorbed. Each fragment is alone in its cell on a clean face, where a film that grows is crowded and rough. Energies are electronic, with no zero-point energy unless they say so. The slab is Al96Ni48, with its lowest 80 atoms held, in a cell of 1.93 nm² by 27.5 Å, with a dipole correction. Its k-mesh is 2×2 shifted for structures and 3×3 for energies, which are extrapolated from a Gaussian smearing of 0.2 eV. Each energy had a search for lower electronic states. rev-vdW-DF2's also tested for a magnet, and the other methods have spin only where it found one. Wavenumbers are with the slab held still, so by the reduced mass the stretch of a bond to one of its atoms is too low, by up to about half where that atom is much the lighter. Reactants and products are each at their lowest found, and apart, from runs that aren't among those timed here. Free molecules and solids were relaxed in rev-vdW-DF2 too, in cells and meshes of their own, and each method has one cutoff for them and the slab. Atoms count as bonded within 1.22 times the sum of their covalent radii plus 0.1 Å, and hollows of different stacking aren't told apart.", "search": "The learned potential PET-MAD began 18 scans and 40 guesses with the bonds half made, and refined the lowest, which it also tried at 24 other places. Another learned potential climbed from 32 copies of the lowest tops. DFT tried 3 of the lowest paths, and a lower one may exist. Moves between sites and conformers are taken to be faster than the step. One calculator jumped between all these structures, which is the likely cause of any warning on its trajectory's energy.", "known_errors": ["Against 15 barriers of small molecules on Ru, Rh, Ir and NiAl, derived from measurements (three are those of functionals that match molecular beams, one of them RPBE), the mean absolute error was 0.41 eV (46% of the mean size) in rev-vdW-DF2, 0.50 (55%) in r²SCAN+rVV10, 0.35 (39%) in optB88-vdW and 0.16 (18%) in RPBE. On average rev-vdW-DF2 put the 7 from the gas 0.56 eV (77%) too low, the 5 splittings on the surface 0.29 eV (31%) too low and the 3 recombinations 0.28 eV (22%) too high. In rev-vdW-DF2, 29 differences between them of over 0.2 eV (0.87 on average) were 58% off, and 86% had the right sign. So rev-vdW-DF2 missed our pass mark (0.2 eV and 25%, with differences under 50% off and 85% right in sign). RPBE met it. Trends between faces are barely tested. No measured case had a halogen, a precursor or a large ligand, or was on Mo or a silicide.", "In all 26 whole reactions that were checked against tabulated enthalpies (of metal halides, carbonyls and RuO₄), all four methods put the way from the gaseous precursor to the film too far uphill, by a mean 1.6 to 1.9 eV a molecule (47% to 57% of the mean size). Their spread doesn't show this error, and how it's shared among the steps is unknown.", "A random 162 steps were searched again on PET-MAD alone, about three times as hard and from another seed. In rev-vdW-DF2 its top was over 0.1 eV lower (about 14% of a typical barrier) in 24, and that much higher in 11. Only 10 of the lower ones were converged saddles that lead to the products, and those were at most 0.5 eV lower.", "As a test of the program alone, VASP made r²SCAN+rVV10 single points on the same structures for 1099 steps of smaller fragments without spin. Its barriers differed from our DFT code's by a mean 0.004 eV (0.6% of their mean size), and by at most 0.03."], "outcome": "The top is a saddle that was converged on DFT's forces, with a negative curvature along its mode. DFT relaxations from its two sides gave the structures before and after it. Those could stop at 0.05 eV/Å, so either may be a shelf and no true minimum.", "top_above_the_reactants_eV": {"rev-vdW-DF2": 0.22, "r²SCAN+rVV10": 0.25, "optB88-vdW": 0.26, "RPBE": 0.48, "range": "0.26 eV, 86% of their mean size (0.04 eV without RPBE)"}, "top_above_the_free_molecule_eV": {"rev-vdW-DF2": -2.29, "r²SCAN+rVV10": -2.23, "optB88-vdW": -2.43, "RPBE": -0.79, "range": "1.64 eV, 85% of their mean size (0.20 eV without RPBE)", "signs": "agree"}, "reaction_energy_eV": {"rev-vdW-DF2": -0.13, "r²SCAN+rVV10": -0.15, "optB88-vdW": -0.08, "RPBE": 0.0, "range": "0.15 eV, of values near zero (0.07 eV without RPBE)", "signs": "too near zero to tell"}, "rates": {"about": "By transition-state theory, at kT/h over the highest in free energy of the top and the two sides, with no tunnelling, diffusion or count of equivalent paths. Where two fragments meet, a constant is per site, and is to be multiplied by both coverages. The adsorbate's atoms vibrate harmonically on a rigid slab, with imaginary modes and those under 50 cm⁻¹ raised to that, which understates the entropy of what is loosely bound.", "°C": [200, 300, 400], "forward": {"rev-vdW-DF2_zero_point_change_to_the_top_eV": -0.04, "rev-vdW-DF2_prefactor_over_the_top_at_300_°C_per_s": "4.2e+11", "log10_rate_constant_per_s": {"rev-vdW-DF2": [9.7, 10.0, 10.3], "r²SCAN+rVV10": [9.4, 9.7, 10.0], "optB88-vdW": [9.3, 9.7, 10.0], "RPBE": [6.9, 7.7, 8.3], "range": [2.8, 2.3, 2.0], "range_without_RPBE": [0.4, 0.3, 0.3]}}, "backward": {"rev-vdW-DF2_zero_point_change_to_the_top_eV": 0.0, "rev-vdW-DF2_prefactor_over_the_top_at_300_°C_per_s": "3.1e+12", "log10_rate_constant_per_s": {"rev-vdW-DF2": [8.7, 9.4, 9.8], "r²SCAN+rVV10": [8.2, 8.9, 9.5], "optB88-vdW": [8.8, 9.5, 9.9], "RPBE": [7.3, 8.2, 8.8], "range": [1.5, 1.3, 1.1], "range_without_RPBE": [0.6, 0.6, 0.4]}}, "from_the_gas": {"about": "Of an ideal gas that is trapped at every collision, and then either leaves or takes this step, on 15 sites a nm².", "collisions_per_site_and_s_at_10_Pa": [5800.0, 5300.0, 4900.0], "log10_chance_per_collision": {"rev-vdW-DF2": [0.0, 0.0, 0.0], "r²SCAN+rVV10": [0.0, 0.0, 0.0], "optB88-vdW": [0.0, 0.0, 0.0], "RPBE": [0.0, 0.0, -0.2], "range": [0.0, 0.0, 0.2], "range_without_RPBE": [0.0, 0.0, 0.0]}}}, "in_rev-vdW-DF2": {"apart": {"Al(EtCp)Cl2*": "Al to 1 Al; Cl to 1 Al (×2)", "Al(EtCp)Cl*": "Al to 4 Al; C to 1 Al (×2); Cl to 1 Al", "Cl*": "Cl to 2 Al"}, "along_the_path": {"before": {"eV_against_the_top_on_the_structures_mesh": -0.12, "parting_Al1–Cl18_Å": 2.38, "bonded": "Al to 2 Al; C to 1 Al (×2); Cl to 1 Al (×2)"}, "top": {"eV_against_the_top_on_the_structures_mesh": 0.0, "parting_Al1–Cl18_Å": 3.11, "bonded": "Al to 3 Al; C to 1 Al (×2); Cl to 1 Al (×2)"}, "after": {"eV_against_the_top_on_the_structures_mesh": -0.39, "parting_Al1–Cl18_Å": 5.69, "bonded": "Al to 4 Al; C to 1 Al (×2); Cl to 2 Al; Cl to 1 Al"}}, "at_the_top": {"bonds_to_the_slab_Å": {"Al1–Al(s)": [2.49, 2.89, 3.13], "C12–Al(s)": [2.04], "C14–Al(s)": [2.1], "Cl18–Al(s)": [2.26], "Cl19–Al(s)": [2.52]}, "own_bonds_Å": {"C2–C6": 1.53, "C6–C9": 1.5, "C9–C10": 1.37, "C10–C12": 1.49, "C12–C14": 1.56, "Al1–C16": 1.99, "C9–C16": 1.5, "C14–C16": 1.57, "Al1–Cl19": 2.28}, "bader_charge_e": -2.69, "bader_charges_e": {"Al1": 0.98, "C2": 0.03, "C6": 0.04, "C9": -0.04, "C10": -0.19, "C12": -0.56, "C14": -0.59, "C16": -0.62, "Cl18": -0.85, "Cl19": -0.89}, "work_function_eV": {"clean": 3.88, "with_it": 3.85}, "largest_move_of_a_slab_atom_Å": 0.45, "wavenumbers_cm-1": "62i 51 60 69 85 92 99 110 119 137 185 202 226 249 261 283 352 393 406 458 549 592 649 726 747 807 816 860 872 911 942 975 997 1001 1043 1058 1105 1154 1189 1196 1251 1254 1345 1362 1405 1445 1449 1533 2864 2895 2901 2917 2925 2947 2987 3014 3048", "structure_Å": "Al1 0.00 0.00 2.11; C2 -3.88 -2.29 3.90; H3 -4.71 -1.73 4.36; H4 -3.74 -3.22 4.47; H5 -4.17 -2.57 2.88; C6 -2.58 -1.48 3.90; H7 -2.26 -1.26 4.94; H8 -1.76 -2.09 3.48; C9 -2.64 -0.17 3.17; C10 -3.72 0.35 2.52; H11 -4.72 -0.11 2.54; C12 -3.50 1.75 2.06; H13 -4.12 2.45 2.65; C14 -1.97 1.99 2.26; H15 -1.77 2.94 2.77; C16 -1.50 0.79 3.16; H17 -1.21 1.07 4.19; Cl18 0.44 -3.07 2.37; Cl19 2.24 0.03 2.57; Al(s) -0.67 -0.51 -0.22; Al(s) -1.23 2.24 0.31; Al(s) 2.02 0.15 0.06; Al(s) -4.09 1.92 0.11; Al(s) -0.06 -3.12 0.17"}}, "notes": ["Whatever has over nine atoms other than H is in a wider cell than the rest. Each energy is taken against its own cell's clean slab.", "No barrier was sought between the gas and its adsorbed state."], "run_times": ["a search for a fragment's poses with the learned potential PET-MAD (163 atoms): 2,316 s on 16 vCPUs (Intel Xeon).", "a search for a step's saddles with the learned potential PET-MAD (163 atoms): 838 s on 16 vCPUs (AMD EPYC).", "rev-vdW-DF2 search for a saddle and its ends in our DFT code, with the learned potential PET-MAD choosing the steps, 2 runs (163 atoms): 1,421 to 4,896 s each on 16 vCPUs (AMD EPYC, Intel Xeon).", "rev-vdW-DF2 relaxation of a slab in our DFT code (144 atoms): 128 s on 16 vCPUs (Intel Xeon).", "rev-vdW-DF2 single point on a slab in our DFT code, with a search for lower electronic states, 2 runs (144 atoms): 99 to 707 s each on 16 vCPUs (AMD EPYC, Intel Xeon).", "r²SCAN+rVV10 single point on a slab in our DFT code, with a search for lower electronic states, 2 runs (144 to 163 atoms): 322 to 380 s each on 16 vCPUs (AMD EPYC, Intel Xeon).", "optB88-vdW single point on a slab in our DFT code, with a search for lower electronic states, 2 runs (144 to 163 atoms): 102 to 142 s each on 16 vCPUs (AMD EPYC).", "RPBE single point on a slab in our DFT code, with a search for lower electronic states, 2 runs (144 to 163 atoms): 76 to 291 s each on 16 vCPUs (AMD EPYC, Intel Xeon).", "searches for saddles and their ends with a learned potential, and not DFT (163 atoms): 34 s on one shared H100.", "a run of our DFT code that needed more memory (163 atoms): 295 s on 16 vCPUs (AMD EPYC).", "rev-vdW-DF2 single point on a slab in our DFT code, with a search for lower electronic states (163 atoms): 291 s on 32 vCPUs (AMD EPYC).", "rev-vdW-DF2 force constants of an adsorbate by finite differences in our DFT code, 4 runs (163 atoms): 1,077 to 2,699 s each on 16 vCPUs (AMD EPYC, Intel Xeon)."]}